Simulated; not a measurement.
{"formula": "W2FeRh9", "space_group": "P4/mmm", "property": "magnetocrystalline anisotropy and orbital moments", "method": {"name": "r²SCAN with spin–orbit coupling, in the projected form, by second variation, summed by tetrahedra", "program": "dft", "known_error": "On 20 ferromagnetic metals in our tests, given their measured structures and orders, it had the measured easy direction for 16 and the anisotropy constant within a factor of two for 10, but another order can reverse its sign. r²SCAN has no unique form for spins that can tilt. On 60 random magnets with small cells, in the DFT code but with smearing, older PAW data and coarser k-meshes, the spin–orbit part in its multicollinear form, which we trust less, differed from the projected form's by a median of 21%, and had the other sign for 6. In the projected form, second variation came within 10% of self-consistent runs for 56 of the 58 of those that had both."}, "notes": ["In the calculated order, spins are opposed in half of the Fe–Fe pairs at 3.82 Å and in all at 5.40 Å. The real crystal's pattern can be another.", "With so heavy an element, second variation can be a third off a self-consistent result.", "The anisotropy is for 0 K, and includes the dipolar energy. We haven't tested the orbital moments against measurements.", "An element's sites are numbered as they come in the structure.", "The remaining notes are on the crystal's structure and ground state.", "r²SCAN puts the magnetic metals Cr, Fe and Co too low in energy beside many of their compounds, so one that has been made can seem unstable, most of all where that element is among its competing phases.", "r²SCAN can give a metal moments that are too large, or that the real one lacks, and can choose the wrong order."], "structure": {"cell": {"a": 3.82, "c": 11.448}, "sites": [["W", "2g", 0, 0, 0.3271], ["Fe", "1a", 0, 0, 0], ["Rh", "1c", 0.5, 0.5, 0], ["Rh", "2e", 0, 0.5, 0.5], ["Rh", "2h", 0.5, 0.5, 0.3347], ["Rh", "4i", 0, 0.5, 0.1692]], "relaxed_in": "r²SCAN", "starting_structure": "a calculated one from the Alexandria database"}, "values": {"anisotropy_constant_MJ_per_m3": 0.94, "anisotropy_energy_meV_per_magnetic_atom": 0.98, "easy_axis": "a", "hard_axis": "c", "direction_is_clear_of_the_k_point_error": true, "orbital_moments_μB": {"spins along a": {"W": -0.003, "Fe": 0.075, "Rh4": -0.004}, "spins along b": {"W": 0.0, "Fe": 0.078, "Rh4": 0.0}}}, "ground_state": {"method": "r²SCAN", "program": "dft", "energy_above_hull_meV_per_atom": 7, "magnetic_order": "antiferromagnetic"}, "notes_on_the_results": {"notes": ["Spin–orbit coupling is added to the collinear state by second variation. In r²SCAN the spin moments within atomic spheres are Fe ±3.51; Rh4 ±0.09 and 0.00 μB.", "The easiest direction is a. Spins along b cost 0.98 meV per magnetic atom more, and along c, the hardest, 1.38. The barrier between the first two is K = 0.94 MJ/m³, to within about 0.04 from the k-points and how they are summed. The order has less symmetry than the crystal, and this is for the domain whose spins are reversed by the shortest step along b and kept by that along a.", "In meV per magnetic atom, the energy along b less that along a is made of +0.84 from spin–orbit coupling in second variation with smearing, +0.08 from removing the smearing and +0.07 from the dipolar fields between the atoms (without a sample's shape). Half the change in each element's spin–orbit energy is W +0.55, Fe −0.06, Rh +0.34. That splits what two elements cause together equally between them, and would add up to the first part if second order were exact.", "Orbital moments are means over a site's atoms, projected on orthogonalised (Löwdin) atomic orbitals, in second variation, and positive where parallel to the atom's spin.", "The dipolar part is summed over the spin density of the run without spin–orbit coupling. It leaves out each atom's field on itself, taking an atom to be all the points that lie nearest to it.", "In its projected form, r²SCAN sees the spin density only along the direction that is being tested, so a tilt of the spins away from that direction has no exchange field.", "The finest k-mesh has 4,050 points. The directions' energies are summed on it by tetrahedra, which have no smearing but converge more slowly with the k-mesh. The density, the spin and orbital moments and the elements' shares have a Gaussian smearing of 0.1 eV. The PAW data and the cutoff, of 561 eV, are the defaults of the DFT code."]}, "run_times": {"this_property": ["r²SCAN single point (24 atoms, 150 k-points, spin-polarised): 30 s on 16 vCPUs (Intel Xeon).", "NumPy and SciPy, dipolar sum over the spin density: 7 s on 16 vCPUs (Intel Xeon).", "r²SCAN single point with force-theorem magnetic anisotropy, continued from the converged state, 2 runs (24 atoms, 150 k-points, spin-polarised): 6.8 min (1,200-point k-mesh for the non-self-consistent bands) and 15 min (4,050-point k-mesh for the non-self-consistent bands) on 16 vCPUs (Intel Xeon).", "Together these used 6.0 vCPU-hours."]}}